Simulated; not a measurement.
{"formula": "Na3DyCl6", "space_group": "P2_1/c", "property": "band gap", "method": {"name": "HSE06, without phonons or spin–orbit coupling", "program": "our DFT code"}, "notes": ["Real 4f levels can lie within the gap, and absorb light below it.", "The remaining notes are on the crystal's structure and ground state.", "Dy is calculated as trivalent, with its 4f electrons held in the core, so their moment and levels are left out. Its PAW file is pslibrary's, regenerated with an added f projector that was set by agreement with VASP."], "values": {"band_gap_eV": 6.76, "gap_type": "direct", "valence_top_at": "Γ", "conduction_bottom_at": "Γ", "least_direct_gap_eV": 6.76}, "structure": {"cell": {"a": 6.7, "b": 7.226, "c": 11.932, "beta": 122.89}, "sites": [["Na", "2a", 0, 0, 0], ["Na", "4e", 0.2077, 0.0882, 0.7418], ["Dy", "2d", 0.5, 0, 0.5], ["Cl", "4e", 0.1114, 0.1802, 0.4313], ["Cl", "4e", 0.2518, 0.6917, 0.4205], ["Cl", "4e", 0.4052, 0.0625, 0.2576]], "relaxed_in": "r²SCAN+rVV10", "starting_structure": "a measured one from the Crystallography Open Database"}, "ground_state": {"method": "r²SCAN+rVV10", "program": "our DFT code", "energy_above_hull_meV_per_atom": 7, "band_gap_eV": 5.88, "magnetic_order_without_4f_moments": "none"}, "notes_on_the_results": {"on_the_method": {"known_error": "In our tests on 19 halides to which it gave over 6 eV, HSE06 was 2 eV narrower than the measured gap on average."}}, "run_times": {"this_property": ["Our DFT code, HSE06 single point with band energies (20 atoms, 12 k-points, bands at 7 k-points): 3.2 min on 16 vCPUs (AMD EPYC)."]}}